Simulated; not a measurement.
{"formula": "RbTbIn2I6", "space_group": "R3", "property": "effective masses", "method": {"name": "r²SCAN+rVV10 without spin–orbit coupling or phonons, as the bare bands' conductivity masses, averaged over each edge's carriers at 300 K", "program": "Our DFT code and BoltzTraP2 26.3.1"}, "notes": ["A carrier's mass is the harmonic mean over directions.", "The distance to the next band is the least at one k-point, among the states within 0.1 eV of the edge.", "Spin–orbit coupling on its heavy atoms can change the masses markedly.", "Real 4f levels, which are left out, can lie within the gap, and then take the place of a band edge.", "Coordinates of k are in the reciprocal axes of the conventional cell.", "The remaining notes are on the crystal's structure and ground state.", "Tb is calculated as trivalent, with its 4f electrons held in the core, so their moment and levels are left out. Its PAW file is pslibrary's, regenerated with an added f projector that was set by agreement with VASP.", "The ground state leaves out spin–orbit coupling, which may narrow its gap.", "The gap in r²SCAN+rVV10 is usually too narrow, but the 4f levels that are left out, above all Pr's and Tb's, can really lie inside a wide gap, and make the real one narrower still."], "caution": "Some of these results are doubtful; see the notes after them.", "structure": {"cell": {"a": 8.631, "c": 21.323}, "sites": [["Rb", "3a", 0, 0, 0], ["Tb", "3a", 0, 0, 0.4821], ["In", "3a", 0, 0, 0.2785], ["In", "3a", 0, 0, 0.7996], ["I", "9b", 0.0238, 0.7349, 0.3928], ["I", "9b", 0.0368, 0.3086, 0.5601]], "relaxed_in": "r²SCAN+rVV10", "starting_structure": "a calculated one from the Alexandria database"}, "values": {"electron_mass_mₑ": 3.1, "electron_masses_by_direction_mₑ": {"in the ab plane": 3.7, "along c": 2.2}, "electron_density_of_states_mass_mₑ": 5.0, "effective_density_of_conduction_states_at_300_K_per_cm3": 2.8e+20, "conduction_bottom_at": "zone-boundary point k = (0.5, 0, 0.5)", "distance_to_the_next_conduction_band_eV": 0.0, "hole_mass_mₑ": 0.87, "hole_masses_by_direction_mₑ": {"in the ab plane": 0.73, "along c": 1.4}, "hole_density_of_states_mass_mₑ": 0.85, "effective_density_of_valence_states_at_300_K_per_cm3": 2e+19, "valence_top_at": "Γ", "distance_to_the_next_valence_band_eV": 0.7}, "ground_state": {"method": "r²SCAN+rVV10", "program": "our DFT code", "energy_above_hull_meV_per_atom": 63, "magnetic_order_without_4f_moments": "none"}, "notes_on_the_results": {"notes": ["The remaining notes are on the crystal's structure and ground state.", "The crystal's relaxation moved far from the starting structure."], "on_the_method": {"known_error": "We have no test on bands as narrow as its electrons', whose masses depend strongly on the functional, and whose real carriers often hop as small polarons."}}, "run_times": {"this_property": ["Our DFT code, r²SCAN+rVV10 single point with band energies, 2 runs (10 atoms, 3×3×3 k-mesh): 7 s (bands at 3 k-points) and 12 s (bands at 23 k-points) on 4 vCPUs (AMD EPYC).", "Our DFT code, r²SCAN+rVV10 single point with band energies, 4 runs (10 atoms, 3×3×3 k-mesh): from 13 s (bands at 185 k-points) to 29 s (bands at 320 k-points) on 16 vCPUs (AMD EPYC), summing to 86 s.", "BoltzTraP2, band interpolation and Boltzmann transport (10 atoms, 4 bands, 442 irreducible k-points): 8 s on 4 vCPUs (Intel Xeon).", "Together these used 25 vCPU-minutes."]}}